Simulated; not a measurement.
{"formula": "In8SbAs7", "space_group": "F-43m", "property": "dilute substitutional solute", "of": {"solute": "Cu"}, "method": {"name": "r²SCAN+rVV10 supercell, relaxed in a fixed cell and corrected for its strain", "program": "dft", "known_error": "In pure non-magnetic metals, plain r²SCAN missed 22 measured heats of solution by 0.13 eV on average and up to 0.5, 32 changes of volume by 0.6 Å³ and up to 3.8, with transition metals' the worst, and 18 bindings with a vacancy by 0.07 eV and up to 0.2, and all three heats at saturation were 0.3 to 0.7 eV too high; no compound was checked."}, "notes": ["One atom of Cu took the place of one of In or As or Sb in a supercell of 64 atoms that repeats every 12.3 Å, and the atoms were relaxed in the fixed cell. Each of five unlike sites was calculated.", "No site between the atoms was calculated. Each relaxation kept its starting symmetry, so a lower form with less would have been missed. Zero-point motion and the entropy of vibrations are left out.", "An element's sites are numbered in the order in which the structure lists them.", "The values leave out spin–orbit coupling."], "caution": "Some of these results are doubtful; see the notes after them.", "values": {"replaces": "In", "site": ["In", "16e", 0.1295, 0.1295, 0.1295], "heat_of_solution_from_its_element_eV": 1.29, "chemical_potential_of_the_replaced_atom_for_that_heat_from_its_element_eV": -0.4, "heat_of_solution_at_saturation_eV": 1.29, "change_of_volume_Å3_per_solute_atom": -21.0}, "structure": {"cell": {"a": 12.278}, "sites": [["In", "16e", 0.1295, 0.1295, 0.1295], ["In", "16e", 0.6247, 0.6247, 0.6247], ["Sb", "4a", 0, 0, 0], ["As", "4b", 0.5, 0.5, 0.5], ["As", "24g", 0.5005, 0.25, 0.25]], "relaxed_in": "r²SCAN+rVV10", "starting_structure": "an ordered model of a disordered alloy, made by putting other elements into a structure from the Materials Project or the Crystallography Open Database and relaxing it with the learned potential PET-OMat"}, "ground_state": {"method": "r²SCAN+rVV10", "program": "dft", "energy_above_hull_meV_per_atom": 12, "magnetic_order": "none"}, "notes_on_the_results": {"notes": ["Its heat of solution on In1 is 1.29 eV, counted from fcc Cu (space group Fm-3m). That is for the growth of the host that favours the solute most, with a chemical potential, counted from the element at 0 K, of −0.40 eV for In, in equilibrium with elemental Sb and solid InAs from the Materials Project. It would be 1.59 eV on In2, 2.11 eV on As2, 2.34 eV on Sb and 2.63 eV on As1, in the growth that favours each. So those differences aren't site preferences. In a growth in which the host is poorest in In, the Cu prefers the site of In1 to that of As2 by 1.22 eV. In a growth in which the host is poorest in As, the Cu prefers the site of In1 to that of As2 by 0.42 eV. In a growth in which the host is poorest in Sb, the Cu prefers the site of In1 to that of As2 by 0.42 eV. None of the compounds of Cu that were calculated would form first in that growth, so the heat at saturation is the same. The higher that is, the less dissolves.", "Relaxing moves the nearest atoms: 3 As by 0.22 Å inwards on average; 1 Sb by 0.32 Å inwards. By the cell's stress and the host's bulk modulus, each atom of Cu would shrink the crystal by 21.0 Å³, or 73% of a mean atom's volume. For the fixed cell's strain, 0.03 eV has been taken off its energy there. For so large a misfit, larger cells changed the heats by up to 0.2 eV in our tests. The Cu has next to no moment.", "With the Cu on Sb, a check fails. The electrons or holes that it frees crowd the bands of so small a supercell, which can make its energy far too high. That bears on no value, but does on any figure above for that site or pair.", "Only the neutral solute was calculated. The host's bands only touch or overlap slightly, so the real crystal may have a gap, and a charged solute may then cost less.", "The remaining notes are on the crystal's structure and ground state.", "The ground state's bands, in r²SCAN+rVV10, touch or overlap only slightly, and that functional can close a real gap."]}, "run_times": {"this_property": ["Choice of a supercell: 2 s on 16 vCPUs (AMD EPYC).", "r²SCAN+rVV10 single point, 13 runs: from 17 s (16 atoms, 500 k-points) to 5.4 min (64 atoms, 5×5×5 k-mesh) on 16 vCPUs (AMD EPYC), summing to 30 min.", "r²SCAN+rVV10 relaxation in a fixed cell, 10 runs (64 atoms, 3×3×3 k-mesh): from 59 s (4 steps) to 3.4 min (7 steps) on 16 vCPUs (AMD EPYC), summing to 16 min.", "Together these used 12 vCPU-hours.", "Its runs, timed or not, include those on the perfect crystal, but not any shared ones behind its elements' energies and its competing phases."]}}